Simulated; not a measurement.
{"formula": "CuAg5", "space_group": "P4/mmm", "property": "surface energy and work function", "of": {"face": "(1 0 0)", "termination": "half a plane of CuAg2, with 3 Ag at 1.44 Å beneath it as cut"}, "method": {"name": "r²SCAN on a slab", "program": "dft", "known_error": "In our r²SCAN tests, work functions were 0.2 eV too low on average and up to 0.7 (37 faces of 16 crystals), and five elements' mean surface energies within 21% of measurement; compounds' are untested."}, "notes": ["The surface stress is rough: in our test on one face of a metal, it went from 0.8 to 1.9 N/m with the mesh and the thickness.", "The cut leaves half of one plane on each side, and a face that ends in a whole plane can have very different values.", "The cut breaks 38.1 Ag–Ag (2.87 to 2.92 Å), 11.7 Cu–Ag (2.69 Å) and 2.9 Cu–Cu (2.87 Å) bonds per nm², for the two new faces together.", "The slab is bare and stoichiometric. A learned potential (PET-OMat) chose its cut and starting positions, from which r²SCAN relaxed it. A reconstruction may have been missed, and no other thickness was tried."], "values": {"surface_energy_J_per_m2": 1.11, "work_function_eV": 4.25, "tensile_surface_stress_averaged_over_directions_N_per_m": 1.1, "outer_atoms_move_out_from_slab_middle_A": {"Cu": -0.41, "Ag": -0.18}}, "structure": {"cell": {"a": 2.873, "c": 11.868}, "sites": [["Cu", "1a", 0, 0, 0], ["Ag", "1d", 0.5, 0.5, 0.5], ["Ag", "2g", 0, 0, 0.3243], ["Ag", "2h", 0.5, 0.5, 0.1481]], "relaxed_in": "r²SCAN", "starting_structure": "a calculated one from the Open Quantum Materials Database", "slab": {"atoms": 60, "thickness_A": 14.4, "surface_cell": {"a": 2.87, "b": 23.74, "gamma": 90.0}}}, "ground_state": {"method": "r²SCAN", "program": "dft", "energy_above_hull_meV_per_atom": 44, "magnetic_order": "none"}, "notes_on_the_results": {"notes": ["Another cut of this face gives 1.13 J/m², as the mean of its two sides."]}, "run_times": {"this_property": ["The learned potential PET-OMat, first guess at the structure, which DFT may not use (6 atoms): 11 s on 4 vCPUs (AMD EPYC).", "The learned potential PET-OMat, screening and relaxations of candidate slabs, 3 runs (at most 112 atoms): from 33 s (1 face) to 4.9 min (14 faces) on 16 vCPUs (AMD EPYC), summing to 7.5 min.", "r²SCAN relaxation in a fixed cell, 3 runs (cell with vacuum, 4 steps): from 52 s (30 atoms, 39 k-points) to 3.6 min (60 atoms, 26 k-points) on 16 vCPUs (Intel Xeon), summing to 5.7 min.", "r²SCAN relaxation in a fixed cell, 2 runs (6 atoms, 169 k-points, cell with vacuum, 4 steps): 21 to 22 s each on 4 vCPUs (Intel Xeon).", "r²SCAN single point, 4 runs: from 38 s (12 atoms, 1,311 k-points) to 3.1 min (60 atoms, 57 k-points, cell with vacuum) on 16 vCPUs (Intel Xeon), summing to 5.9 min.", "r²SCAN single point, 5 runs (6 atoms): from 38 s (361 k-points, cell with vacuum) to 72 s (2,128 k-points) on 4 vCPUs (Intel Xeon), summing to 4.1 min.", "Together these used 5.4 vCPU-hours.", "These runs were for 5 cuts of its faces together."]}}